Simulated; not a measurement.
{"property": "segregation of a dopant, solute or vacancy to a planar fault", "host": "Ag", "host_structure": "fcc", "fault": "intrinsic stacking fault on (1 1 1)", "guest": "Ti on a site of Ag", "series": ["Guests on sites of Ag at the intrinsic stacking fault on (1 1 1) in fcc Ag"], "definition": "A segregation energy is that of the cell with the guest at a site, less that with it at the reference, 13.0 Å from the fault's middle. A negative one means that the fault binds the guest.", "method": "r²SCAN, with plane waves and PAW, in a fixed periodic cell of 132 sites, in which the faults lie 26 Å apart and the guest 10.1 Å from its images. The learned potential PET-MAD, which knows no charge, relaxed 15 starts, with the guest or its neighbours pushed off each site. r²SCAN relaxed every atom, from each ideal site, keeping each start's symmetry. The plane waves faded out smoothly about a cutoff of 420 eV, with Gaussian smearing of 0.2 eV, and energies are taken to zero width. It was relaxed on 4×4×1 k-points, and its energy is on 6×6×2. The DFT code's search for lower electronic states ran on each final structure, on the coarser mesh, and included magnetic ones. PBEsol and RPBE repeated the main sites as single points on r²SCAN's structures, at 330 and 330 eV. The structures were scaled by 0.988 for PBEsol and 1.026 for RPBE, which brings the pure host to that functional's own volume. There is no spin–orbit coupling, and no vibration or temperature. Neighbours are listed out to 3.54 Å, or to 1.22 times the nearest one's distance if that is more.", "known_errors": "No segregation energy has been checked directly. The changes that they imply in an intrinsic fault's energy missed their check against four measured alloys of Cu and Ag, with 5 to 10% of solute: all fell, as measured, but the median error was 75% (8 mJ/m²), and the three of Cu fell too far. Wider or longer cells, or denser k-meshes, moved the energies of ten substitutional solutes in nonmagnetic elemental metals by 0.005 eV (5%) on average, and at most by 0.02. Larger cells weren't tried in compounds. A search with three times the starts and no symmetry changed one of 13 cases drawn at random, none of them an interstitial, by over 0.01 eV. That was Ni in TiN, by 0.06, which can leave its site in several directions. A metal's expansion is an estimate, corrected by the finer mesh's stress and a guessed stiffness, and can differ by 0.05 Å from its relaxed structure's.", "doubts": ["Some of these results are doubtful; see the notes after them."], "segregation_energy_on_the_site_nearest_the_fault's_middle_eV": {"r2SCAN": 0.05, "PBEsol": 0.043, "RPBE": 0.033}, "agreement": "The methods agree on the sign. They span 0.017, or 40% of their mean size.", "lowest_site_near_the_fault": {"height_ang": -5.93, "segregation_energy_eV": {"r2SCAN": 0.005, "PBEsol": 0.006, "RPBE": 0.004}}, "sites": [{"height_ang": -1.19, "segregation_energy_eV": {"r2SCAN": 0.05, "PBEsol": 0.043, "RPBE": 0.033}, "r2SCAN": {"without_the_guest": {"stacking": "hexagonal", "neighbours_ang": "9 Ag at 2.904, 3 Ag at 2.910", "bader_charge_e": 0.0}, "neighbours_ang": "4 Ag at 2.889, 6 Ag at 2.904, 2 Ag at 2.909", "move_off_the_site_ang": 0.01, "bader_charge_e": 1.31, "moment_muB": 1.33, "segregation_on_the_coarser_mesh_eV": 0.047}}, {"height_ang": -3.56, "segregation_energy_eV": {"r2SCAN": 0.007, "PBEsol": 0.01, "RPBE": 0.007}, "r2SCAN": {"without_the_guest": {"stacking": "cubic", "neighbours_ang": "12 Ag at 2.904", "bader_charge_e": 0.0}, "neighbours_ang": "9 Ag at 2.896, 3 Ag at 2.900", "move_off_the_site_ang": 0.0, "bader_charge_e": 1.31, "moment_muB": 1.38, "segregation_on_the_coarser_mesh_eV": 0.006}}, {"height_ang": -5.93, "segregation_energy_eV": {"r2SCAN": 0.005, "PBEsol": 0.006, "RPBE": 0.004}, "r2SCAN": {"without_the_guest": {"stacking": "cubic", "neighbours_ang": "12 Ag at 2.903", "bader_charge_e": 0.0}, "neighbours_ang": "12 Ag at 2.897", "move_off_the_site_ang": 0.0, "bader_charge_e": 1.31, "moment_muB": 1.38, "segregation_on_the_coarser_mesh_eV": 0.006}}, {"height_ang": -10.67, "segregation_energy_eV": {"r2SCAN": 0.001}, "r2SCAN": {"without_the_guest": {"stacking": "cubic", "neighbours_ang": "12 Ag at 2.903", "bader_charge_e": 0.0}, "neighbours_ang": "12 Ag at 2.897", "move_off_the_site_ang": 0.0, "bader_charge_e": 1.31, "moment_muB": 1.38, "segregation_on_the_coarser_mesh_eV": 0.001}}, {"height_ang": 13.04, "role": "the reference", "stands_at_eV": 0.0, "r2SCAN": {"without_the_guest": {"stacking": "cubic", "neighbours_ang": "12 Ag at 2.903", "bader_charge_e": 0.0}, "neighbours_ang": "12 Ag at 2.897", "move_off_the_site_ang": 0.0, "bader_charge_e": 1.31, "moment_muB": 1.37}}], "change_in_the_fault's_energy_for_each_percent_of_those_sites_mJ_per_m2": {"about": "It's an estimate for dilute guests spread at random, with no segregation. One part sums the energies on the 6 atomic planes of Ag nearest the fault, and is uncertain by about 0.7, from the reference alone. The other is from the fault's own stress, as each per cent changes the lattice by +0.006%, taken as alike along all axes.", "r2SCAN": 2.7, "its_parts": {"from_the_sites": 2.7, "from_the_lattice": 0.0}}, "relaxation_volume_at_the_reference_from_the_cell's_pressure_r2SCAN_ang3": 0.3, "clean_fault_r2SCAN": {"energy_mJ_per_m2": 18.7, "expansion_along_the_normal_ang": 0.02, "volume_for_each_site_ang3": 17.3}, "perfect_crystal_r2SCAN": {"space_group": "Fm-3m (225)", "unstrained_cell_to_which_the_indices_refer": {"a_ang": 4.105, "b_ang": 4.105, "c_ang": 4.105, "alpha": 90.0, "beta": 90.0, "gamma": 90.0}, "bulk_modulus_at_fixed_shape_and_sites_GPa": 103}, "structures_r2SCAN": {"about": "The atoms are those nearest the guest, in Å from it, with z along the fault's normal.", "cell_ang": [[8.708, -5.028, 0.0], [0.0, 10.055, 0.0], [0.0, 0.0, 26.087]], "at_a_height_of_-1.19_ang": ["Ti 0.000 0.000 0.000", "Ag 1.446 -2.500 -0.001", "Ag -1.442 2.502 -0.001", "Ag -1.439 -2.507 -0.001", "Ag -2.891 0.007 -0.001", "Ag 1.462 2.507 0.000", "Ag 2.902 0.013 0.000", "Ag 0.006 -1.669 -2.377", "Ag -1.442 0.840 -2.377", "Ag 0.006 -1.669 2.380", "Ag -1.442 0.840 2.380", "Ag 1.454 0.840 -2.373", "Ag 1.454 0.840 2.377", "Ag -2.889 -1.668 -2.371", "Ag -2.889 -1.668 2.376", "Ag 2.903 -1.666 -2.368", "Ag 0.009 3.347 -2.368", "Ag 2.904 -1.667 2.374", "Ag 0.008 3.348 2.374", "Ag 0.008 0.004 4.758", "Ag -4.343 -2.507 0.000", "Ag -1.441 -4.191 -2.376", "Ag -1.442 -4.190 2.378", "Ag 0.006 -5.029 0.000", "Ag -4.350 0.847 -2.376", "Ag -4.349 0.846 2.378", "Ag -4.352 2.520 0.000", "Ag 1.457 -4.189 -2.375", "Ag -2.900 3.356 -2.375", "Ag 1.458 -4.188 2.378"], "at_the_reference": ["Ti 0.000 0.000 0.000", "Ag 1.448 2.507 0.000", "Ag 2.895 0.000 0.000", "Ag -1.448 -2.507 0.000", "Ag 1.448 -2.507 0.000", "Ag -2.895 0.000 0.000", "Ag -1.448 2.507 0.000", "Ag 1.449 0.837 -2.366", "Ag -1.449 -0.837 2.366", "Ag 1.449 -0.837 2.366", "Ag 0.000 -1.673 -2.366", "Ag 0.000 1.673 2.366", "Ag -1.449 0.837 -2.366", "Ag 2.899 1.674 2.368", "Ag -2.899 -1.674 -2.368", "Ag 0.000 -3.348 2.368", "Ag 2.899 -1.674 -2.368", "Ag -2.899 1.674 2.368", "Ag 0.000 3.348 -2.368", "Ag 1.452 0.838 4.740", "Ag -1.452 -0.838 -4.740", "Ag 0.000 -1.676 4.740", "Ag 1.452 -0.838 -4.740", "Ag 0.000 -5.028 0.000", "Ag 4.354 -2.514 0.000", "Ag -1.452 0.838 4.740", "Ag 0.000 1.676 -4.740", "Ag 2.906 -3.353 2.371", "Ag 1.451 -4.193 -2.371", "Ag -1.451 4.193 2.371"]}, "notes_on_the_results": {"doubts": ["In PBEsol the largest moments at the main sites are 0.56, 0.64, 0.57 and 0.57 μB, unlike r²SCAN's, so its energies are of another magnetic state."]}, "run_times": ["r²SCAN relaxation of the perfect crystal, in the DFT code (1 atoms): 11 s on 8 vCPUs (AMD EPYC).", "r²SCAN relaxation of a fault, with single points of it and of the perfect crystal, in the DFT code (11 atoms): 228 s on 16 vCPUs (AMD EPYC).", "a search of a guest's sites and forms on the learned potential PET-MAD (132 atoms): 36 s on 16 vCPUs (Intel Xeon).", "r²SCAN runs of the wide cell without a guest, in the DFT code, 2 runs (132 atoms): 45 to 190 s each on 16 vCPUs (AMD EPYC).", "r²SCAN relaxation and single point of a guest at one site, in the DFT code (132 atoms): 444 s on one H100.", "r²SCAN relaxation and single point of a guest at one site, in the DFT code, 4 runs (132 atoms): 1,502 to 1,878 s each on 16 vCPUs (AMD EPYC).", "PBEsol search for the perfect crystal's volume, in the DFT code (1 atoms): 5 s on 8 vCPUs (AMD EPYC).", "PBEsol single points on r²SCAN's structures, in the DFT code, 4 runs (132 atoms): 307 to 1,496 s each on 16 vCPUs (AMD EPYC, AMD EPYC 9755).", "RPBE search for the perfect crystal's volume, in the DFT code (1 atoms): 6 s on 8 vCPUs (AMD EPYC).", "RPBE single points on r²SCAN's structures, in the DFT code, 4 runs (132 atoms): 235 to 991 s each on 16 vCPUs (AMD EPYC, Intel Xeon 6975P-C)."]}